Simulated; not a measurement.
{"formula": "ZnBeO2", "space_group": "I-42d", "property": "Seebeck coefficient against doping and temperature", "of": {"carriers": "electrons"}, "method": {"name": "Boltzmann equation at a constant relaxation time, on r²SCAN's bands with spin–orbit coupling", "program": "The DFT code and BoltzTraP2 26.3.1", "known_error": "In our only tests with gaps over 1 eV in r²SCAN, on three oxides and TiCoSb, whose gaps reach 2.2 eV, it fell short of all 14 measured coefficients, typically by a third."}, "notes": ["BoltzTraP2 interpolated the bands from 157 k-points that symmetry leaves distinct, and misses further points near the edges by about 1 meV.", "Each mass is that of one parabolic band with as many electrons and the same conductivity or Seebeck coefficient.", "The values without an axis are for grains of all orientations side by side.", "While one sign of carrier conducts, the coefficient depends on how the relaxation time changes with energy, and not on its length. The second set of values has scattering in proportion to the density of states, which in doped crystals missed measurements by more, nearly always falling short, and sometimes had the wrong sign.", "The highest power factor is sought among the dopings of 10¹⁷ to 10²¹ per cm³ that give the coefficient the carriers' own sign, and leave the Fermi level within 0.5 eV of the gap.", "Doping only moves the Fermi level in the static crystal's bands, which is crude at 10²¹ per cm³. Phonon drag and polarons are left out, and whether the crystal can be so doped or so heated isn't calculated.", "The remaining notes are on the crystal's structure and ground state.", "The gap in r²SCAN is typically 20 to 30% too narrow, by our tests."], "caution": "Some of these results are doubtful; see the notes after them.", "values": {"net_doping_per_cm3": [1e+18, 1e+19, 1e+20, 1e+21], "seebeck_coefficient_microvolt_per_K": {"300 K": [-370, -183, -54, null], "600 K": [-461, -267, -102, null], "900 K": [-515, -319, -141, null]}, "seebeck_coefficient_with_scattering_by_density_of_states_microvolt_per_K": {"300 K": [-321, -142, -33, null], "600 K": [-411, -219, -67, null], "900 K": [-463, -268, -98, null]}, "seebeck_coefficient_by_axis_microvolt_per_K": {"a": {"300 K": [-371, -183, -54, null], "600 K": [-461, -267, -102, null], "900 K": [-515, -319, -142, null]}, "c": {"300 K": [-370, -183, -54, null], "600 K": [-461, -266, -102, null], "900 K": [-515, -319, -141, null]}}, "conductivity_over_relaxation_time_1e18_per_ohm_m_s": {"300 K": [0.072, 0.71, 6.6, null], "600 K": [0.069, 0.69, 6.5, null], "900 K": [0.067, 0.67, 6.4, null]}, "conductivity_over_relaxation_time_by_axis_1e18_per_ohm_m_s": {"a": {"300 K": [0.073, 0.72, 6.8, null], "600 K": [0.071, 0.7, 6.7, null], "900 K": [0.068, 0.68, 6.5, null]}, "c": {"300 K": [0.069, 0.69, 6.4, null], "600 K": [0.067, 0.66, 6.3, null], "900 K": [0.064, 0.64, 6.1, null]}}, "fermi_level_above_the_conduction_band_bottom_eV": {"300 K": [-0.04, 0.03, 0.19, null], "600 K": [-0.15, -0.02, 0.18, null], "900 K": [-0.27, -0.08, 0.16, null]}, "conductivity_mass_in_electron_masses": {"300 K": [0.39, 0.4, 0.42, null], "600 K": [0.41, 0.41, 0.43, null], "900 K": [0.42, 0.42, 0.44, null]}, "seebeck_mass_in_electron_masses": {"300 K": [0.38, 0.38, 0.4, null], "600 K": [0.39, 0.39, 0.4, null], "900 K": [0.39, 0.4, 0.4, null]}, "highest_power_factor_over_relaxation_time_1e10_W_per_m_K2_s": {"300 K": 2.6, "600 K": 7.1, "900 K": 13}, "doping_at_that_power_factor_per_cm3": {"300 K": 2e+19, "600 K": 6e+19, "900 K": 1e+20}, "seebeck_coefficient_at_that_power_factor_microvolt_per_K": {"300 K": -130, "600 K": -132, "900 K": -134}, "gap_of_these_bands_eV": 3.37}, "structure": {"cell": {"a": 4.256, "c": 7.915}, "sites": [["Zn", "4a", 0, 0, 0], ["Be", "4b", 0, 0, 0.5], ["O", "8d", 0.312, 0.25, 0.125]], "relaxed_in": "r²SCAN", "starting_structure": "a calculated one from the Materials Project"}, "ground_state": {"method": "r²SCAN", "program": "dft", "energy_above_hull_meV_per_atom": 43, "magnetic_order": "none"}, "notes_on_the_results": {"notes": ["The bands have a gap of 3.37 eV, against a gap of 3.37 eV without spin–orbit coupling.", "Within 0.3 eV of their bottom, the conduction bands have minima at Γ (one valley).", "A null Seebeck coefficient at one doping is where the Fermi level would lie over 0.5 eV beyond the gap, which wasn't calculated."]}, "run_times": {"this_property": ["r²SCAN+SOC single point with band energies, 2 runs (8 atoms, 128 k-points): 7 s (bands at 66 k-points) and 8 s (bands at 94 k-points) on 16 vCPUs (AMD EPYC).", "r²SCAN+SOC single point with band energies (8 atoms, 128 k-points, bands at 21 k-points): 9 s on 4 vCPUs (AMD EPYC).", "BoltzTraP2, band interpolation and Boltzmann transport (8 atoms, 10 bands, 157 irreducible k-points): 13 s on 4 vCPUs (AMD EPYC).", "BoltzTraP2, band interpolation and search for valleys (8 atoms, 10 bands, 157 irreducible k-points): 5 s on 4 vCPUs (AMD EPYC).", "Together these used 5.8 vCPU-minutes."]}}